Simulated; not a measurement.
{"series": "Single impacts of Ar at 25 eV on Si₀.₅Ge₀.₅(100)-(2×1), with one H on each dimer atom, after adding 2.4 HCl per nm², along the normal", "what_changes": "the aim", "about": "These values are gathered from the members' own records, and the series may have further members that aren't given here. A pair of members is compared in the methods that have both. The methods disagree on it if two put it in opposite orders, each by more than any stated margin, and it's otherwise too close to tell if one is within that margin. Signs are counted likewise. A percentage is null where the mean size is within the margin. Agreement between methods doesn't show that they're right.", "quantities": [{"quantity": "the share of its energy that the projectile takes away, in %", "methods_and_checks": ["Each value is from one trajectory of a neutral atom into a slab at rest, by Born–Oppenheimer dynamics in VASP in the functional that is named. It hasn't been checked against measurements. The periodic cells are small, which can change what leaves and the damage. Such cells were tested against much larger ones with Ar, on a learned potential. Where either cell lost an atom off its top, both lost as many in about 70%. The counts of broken bonds differed by 28% of their mean. Bonds are judged by distance."], "members": [{"member": "a point 0.1 Å from the highest Si atom", "note": "In r²SCAN: The Ar is reflected, and keeps 3.12 eV (12.5% of its energy). Knocked off the top: SiCl₂. Once relaxed, atoms of the slab that have moved by over 1 Å: 1 Cl and 1 H (the deepest began 1.0 Å beneath the host's top). The furthest move is 3.61 Å. Bonds between its remaining atoms that are broken: 1 Ge–Si. New ones: 1 Si–Cl (2.07 Å). Its own record lists a doubt.", "r²SCAN": 12.5}, {"member": "point 1 of an evenly scattered sequence", "note": "In r²SCAN: The Ar is reflected, and keeps 1.26 eV (5.0% of its energy). Nothing else leaves within 422 fs. Once relaxed, atoms of the slab that have moved by over 1 Å: 2 H (the deepest began 0.9 Å beneath the host's top), of which 1 took a like atom's place. The furthest move is 3.37 Å. Bonds between its remaining atoms that are broken: 1 Si–Si and 1 Ge–H. New ones: 2 Si–H (1.50 to 1.60 Å). Its own record lists a doubt.", "r²SCAN": 5.0}]}, {"quantity": "the projectile's greatest depth beneath the host's highest atom, in Å", "methods_and_checks": ["Each value is from one trajectory of a neutral atom into a slab at rest, by Born–Oppenheimer dynamics in VASP in the functional that is named. It hasn't been checked against measurements."], "members": [{"member": "a point 0.1 Å from the highest Si atom", "note": "Its own record lists a doubt.", "r²SCAN": -1.34}, {"member": "point 1 of an evenly scattered sequence", "note": "Its own record lists a doubt.", "r²SCAN": 1.84}]}, {"quantity": "the greatest kinetic energy of any of the slab's atoms, in eV", "methods_and_checks": ["Each value is from one trajectory of a neutral atom into a slab at rest, by Born–Oppenheimer dynamics in VASP in the functional that is named. It hasn't been checked against measurements."], "members": [{"member": "a point 0.1 Å from the highest Si atom", "note": "Its own record lists a doubt.", "r²SCAN": 5.03}, {"member": "point 1 of an evenly scattered sequence", "note": "Its own record lists a doubt.", "r²SCAN": 9.71}]}, {"quantity": "the potential energy at the step with the greatest force on the projectile, in eV", "methods_and_checks": ["Single points in VASP on structures from one r²SCAN trajectory for each member, counted from the slab at rest and the projectile far away. All the methods share those structures, and what an impact leaves is partly chance, so their agreement doesn't make a jump between members a trend. No such energy has been checked against a measurement."], "members": [{"member": "a point 0.1 Å from the highest Si atom", "note": "Its own record lists a doubt.", "r²SCAN": 12.46, "r²SCAN+rVV10": 12.33, "PBEsol": 11.68, "RPBE": 12.88}, {"member": "point 1 of an evenly scattered sequence", "note": "Its own record lists a doubt.", "r²SCAN": 12.08, "r²SCAN+rVV10": 11.92, "PBEsol": 11.31, "RPBE": 12.54}], "agreement": {"margin": 0.2, "all methods": {"on_each_member's_sign": {"agree": 2, "disagree": 0}, "on_each_pair's_order": {"agree": 1, "disagree": 0}}, "r²SCAN+rVV10 against r²SCAN": {"on_each_member's_sign": {"agree": 2, "disagree": 0}, "on_each_pair's_order": {"agree": 1, "disagree": 0}, "mean_difference": -0.145, "mean_absolute_difference_as_percent_of_the_mean_size": 1.2, "mean_absolute_difference_in_changes_between_members_as_percent_of_their_mean_size": 7.9}, "PBEsol against r²SCAN": {"on_each_member's_sign": {"agree": 2, "disagree": 0}, "on_each_pair's_order": {"agree": 1, "disagree": 0}, "mean_difference": -0.775, "mean_absolute_difference_as_percent_of_the_mean_size": 6.3, "mean_absolute_difference_in_changes_between_members_as_percent_of_their_mean_size": 2.6}, "RPBE against r²SCAN": {"on_each_member's_sign": {"agree": 2, "disagree": 0}, "on_each_pair's_order": {"agree": 1, "disagree": 0}, "mean_difference": 0.44, "mean_absolute_difference_as_percent_of_the_mean_size": 3.6, "mean_absolute_difference_in_changes_between_members_as_percent_of_their_mean_size": 10.5}}}, {"quantity": "the lasting energy of the relaxed slab and of all that left it, in eV", "methods_and_checks": ["Single points in VASP on structures from one r²SCAN trajectory for each member, counted from the slab at rest and the projectile far away. All the methods share those structures, and what an impact leaves is partly chance, so their agreement doesn't make a jump between members a trend. No such energy has been checked against a measurement. The periodic cells are small, which can change what leaves and the damage. Such cells were tested against much larger ones with Ar, on a learned potential. Where either cell lost an atom off its top, both lost as many in about 70%. The counts of broken bonds differed by 28% of their mean. Bonds are judged by distance."], "members": [{"member": "a point 0.1 Å from the highest Si atom", "note": "One k-point couples the damage to its periodic images, so each method's value includes +0.08 eV, by which a shifted 2×2 mesh changes r²SCAN's on the same structures. Its own record lists a doubt.", "r²SCAN": 3.56, "r²SCAN+rVV10": 3.82, "PBEsol": 3.29, "RPBE": 2.67}, {"member": "point 1 of an evenly scattered sequence", "note": "One k-point couples the damage to its periodic images, so each method's value includes +0.03 eV, by which a shifted 2×2 mesh changes r²SCAN's on the same structures. Its own record lists a doubt.", "r²SCAN": 1.52, "r²SCAN+rVV10": 1.52, "PBEsol": 1.37, "RPBE": 1.38}], "agreement": {"margin": 0.3, "all methods": {"on_each_member's_sign": {"agree": 2, "disagree": 0}, "on_each_pair's_order": {"agree": 1, "disagree": 0}}, "r²SCAN+rVV10 against r²SCAN": {"on_each_member's_sign": {"agree": 2, "disagree": 0}, "on_each_pair's_order": {"agree": 1, "disagree": 0}, "mean_difference": 0.13, "mean_absolute_difference_as_percent_of_the_mean_size": 5.1, "mean_absolute_difference_in_changes_between_members_as_percent_of_their_mean_size": 12.7}, "PBEsol against r²SCAN": {"on_each_member's_sign": {"agree": 2, "disagree": 0}, "on_each_pair's_order": {"agree": 1, "disagree": 0}, "mean_difference": -0.21, "mean_absolute_difference_as_percent_of_the_mean_size": 8.3, "mean_absolute_difference_in_changes_between_members_as_percent_of_their_mean_size": 5.9}, "RPBE against r²SCAN": {"on_each_member's_sign": {"agree": 2, "disagree": 0}, "on_each_pair's_order": {"agree": 1, "disagree": 0}, "mean_difference": -0.515, "mean_absolute_difference_as_percent_of_the_mean_size": 20.3, "mean_absolute_difference_in_changes_between_members_as_percent_of_their_mean_size": 36.8}}}]}